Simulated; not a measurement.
{"formula": "Pt2Cu3Au", "space_group": "P4/mmm", "property": "orbital make-up of the electronic states", "method": {"name": "r²SCAN, with Löwdin's projections of the states", "program": "our DFT code", "known_error": "In our tests on 61 crystals, our DFT code and VASP agreed within 0.05 eV on a centre and 1 point on a share nine times in ten, but another choice of orbitals often changes a share by 10 to 60% of itself, and typically moves a centre by 0.1 eV, or by 0.3 for an early metal's d and 0.7 for a metal's p."}, "notes": ["Our DFT code projects the states on free atoms' orbitals, made orthogonal by Löwdin's method, and our own script averages over energy, so counts and shares are approximate.", "A shell's centre is the mean energy of the middle 80% of its filled states, over all its element's atoms, and its marks are the means around their 10% and 90% points. Its count includes its share of the bonds, so a formally empty shell has one too.", "Energies are from the Fermi level, and states are counted down to −12 eV. A shell may have gaps between its marks, so its centre is a mean and needn't be a level. Weight in a distant band can pull a mark far out, and the centre too.", "Densities of states are of both spins, and are converged to about 5%, except beside narrow peaks and in dips. Those at the Fermi level are averaged over about 0.1 eV, so beside a steep edge they take in its tail.", "The rest of the states lies in shells that aren't named, such as most elements' outer s, or in no orbital, as between the atoms. Most metals' empty p shells aren't projected on, so their neighbours' counts and shares take in part of that weight.", "These states are calculated without spin–orbit coupling, which would split Au 5d and Pt 5d."], "structure": {"cell": {"a": 2.794, "c": 10.598}, "sites": [["Pt", "2g", 0, 0, 0.1638], ["Cu", "1c", 0.5, 0.5, 0], ["Cu", "2h", 0.5, 0.5, 0.3263], ["Au", "1b", 0, 0, 0.5]], "relaxed_in": "r²SCAN", "starting_structure": "a calculated one from the Alexandria database"}, "values": {"filled_shells": {"Pt 5d": {"electrons_per_atom": 9.2, "centre_eV": -2.97, "lower_mark_eV": -5.3, "upper_mark_eV": -0.6}, "Cu 3d": {"electrons_per_atom": 9.7, "centre_eV": -2.35, "lower_mark_eV": -4.3, "upper_mark_eV": -1.0}, "Au 5d": {"electrons_per_atom": 9.7, "centre_eV": -4.77, "lower_mark_eV": -6.5, "upper_mark_eV": -2.2}}, "states_at_the_fermi_level_per_eV_per_atom": 0.4, "mean_states_per_eV_per_atom_in_ranges_from_the_fermi_level": {"−1.5 to 0 eV": 1.37, "−0.3 to 0 eV": 0.6, "0 to 0.3 eV": 0.34, "0 to 1.5 eV": 0.27}, "shares_at_the_fermi_level_percent": {"Pt 5d": 41, "Cu 3d": 26, "Au 5d": 2, "the rest": 31}, "states_at_the_fermi_level_per_eV_per_atom_of_its_element": {"Pt 5d": 0.5, "Cu 3d": 0.21, "Au 5d": 0.051}}, "ground_state": {"method": "r²SCAN", "program": "our DFT code", "energy_above_hull_meV_per_atom": 10, "magnetic_order": "none"}, "notes_on_the_results": {"notes": ["Within 1.5 eV of the Fermi level the density of states, per eV and atom and averaged over about 0.1 eV, is highest (1.98) at −1.35 eV. Within 1.5 eV of the Fermi level it is lowest (0.22) at +1.05 eV."]}, "run_times": {"this_property": ["Our DFT code, r²SCAN single point with density of states (6 atoms, 676 k-points, 3,703-point k-mesh for the density of states): 40 s on 4 vCPUs (AMD EPYC)."]}}